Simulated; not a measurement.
{"formula": "NaZnMoO4(OH)", "space_group": "Pnma", "property": "elastic stiffness", "method": {"name": "r²SCAN, from the stresses under small strains with the atoms relaxed, at 0 K", "program": "dft", "known_error": "In our tests of r²SCAN on semiconductors and insulators without moments, the bulk modulus was typically 6% from the measured one (167 crystals), and the shear modulus 4%, mostly too high (57)."}, "notes": ["The remaining notes are on the crystal's structure and ground state.", "In a wide-gap oxide of Ti, V, Nb, Ta, Mo or W, the gap in r²SCAN is typically 0 to 15% below the measured edge of absorption, by our tests."], "caution": "Some of these results are doubtful; see the notes after them.", "values": {"bulk_modulus_GPa": null, "shear_modulus_GPa": null, "young_modulus_GPa": null, "poisson_ratio": null, "elastically_stable": null, "elastic_constants_GPa": null, "density_g_per_cm3": 3.99}, "measured": ["Measured: density 3.965 g/cm³ (single crystal, calculated from lattice parameters, X-ray)."], "structure": {"cell": {"a": 7.83, "b": 6.124, "c": 9.218}, "sites": [["Na", "4c", 0.1374, 0.25, 0.3123], ["Zn", "4a", 0, 0, 0], ["Mo", "4c", 0.124, 0.25, 0.6709], ["O", "4c", 0.1324, 0.25, 0.0653], ["O", "4c", 0.3151, 0.25, 0.5629], ["O", "4c", 0.4536, 0.25, 0.9517], ["O", "8d", 0.1141, 0.0133, 0.7806], ["H", "4c", 0.2465, 0.25, 0.0229]], "relaxed_in": "r²SCAN", "starting_structure": "a measured one from the Crystallography Open Database"}, "ground_state": {"method": "r²SCAN", "program": "dft", "energy_above_hull_meV_per_atom": 0, "magnetic_order": "none"}, "notes_on_the_results": {"notes": ["A strain of about 1% moves atoms by up to 0.15 Å, too far for the stresses to be taken as linear in it, so there are no reliable elastic constants. The crystal is very soft along that motion, or unstable. Atoms of the site O3, counting that element's sites in the structure's order, move furthest, one of them roughly along [101], under the strain ε₂ = +1%, ε₅ = −1.5% (x along a and y in the plane of a and b).", "A linear fit to the stresses all the same gives, in GPa, C₁₁ = 120, C₁₂ = 33.8, C₁₃ = 44.6, C₂₂ = 100, C₂₃ = 34.7, C₃₃ = 113, C₄₄ = 22.5, C₅₅ = 14.0, C₆₆ = 20.7 (atoms relaxed under strains of about 1%, x along a and y in the plane of a and b). Hill's mean of those gives a bulk modulus of 61.8 GPa and a shear modulus of 24.4 GPa. These numbers may be far off, and don't count as results."]}, "run_times": {"this_property": ["r²SCAN relaxation in a fixed cell for the elastic constants, 6 runs (36 atoms, 54 k-points): from 18 s (5 steps) to 52 s (9 steps) on 16 vCPUs, summing to 3.4 min."]}}